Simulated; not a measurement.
{"series": "Core levels of the products of the adsorption of ethyl compounds, EtX, on bare bixbyite Y₂O₃(111)", "what_changes": "the head group X", "about": "These values are gathered from the members' own records, and the series may have further members that aren't given here. A pair of members is compared in the methods that have both. The methods disagree on it if two put it in opposite orders, each by more than any stated margin, and it's otherwise too close to tell if one is within that margin. Signs are counted likewise. A percentage is null where the mean size is within the margin. Agreement between methods doesn't show that they're right.", "quantities": [{"quantity": "shift of the named atom's line from the free molecule's, in eV", "methods_and_checks": ["Plane-wave PAW DFT in VASP 6.6.1, as the difference of total energies with and without a core hole, corrected on a surface for the hole's periodic images. Each functional takes the same structure, which r²SCAN+rVV10 in our DFT code relaxed, mostly from a learned potential's proposal. Each element's binding energies are tied to one measured line, so the functionals' agreement on their size shows little, and it's their changes between members that test them. The runs have a frozen core, and on our test molecules r²SCAN's 2p shifts of Al, Si, P and S were on average 6 to 7% larger than all-electron PySCF's, by up to 0.6 eV, and some metals' were off by as large a share or more. A small shift whose initial- and final-state parts nearly cancel can be off by a larger one. A member with unlike atoms of an element gives the sort that its note names. Unless the quantity names an element, that atom can be of another element from one member to the next, as the one that binds comes first. Outside metals each face has its own zero, its vacuum level, so a change of binding energy between faces includes that of their potentials, and spectra wouldn't show it as it stands. Members can differ in their site and coverage, and their own records have the known errors."], "members": [{"member": "EtOH", "note": "1s of O in C2H5O, bonded to C, and to 2 Y of the surface; counted from free EtOH's O bonded to H and C; its sort is unchecked against measurements", "r²SCAN": -3.31, "HSE06": -3.35, "PBEsol": -3.24}, {"member": "EtSH", "note": "2p3/2 of S in C2H5S, bonded to C, and to 3 Y of the surface; counted from free EtSH's S bonded to H and C; its sort is unchecked against measurements", "r²SCAN": -2.87, "HSE06": -2.87, "PBEsol": -2.79}], "agreement": {"margin": 0.1, "all methods": {"on_each_member's_sign": {"agree": 2, "disagree": 0}, "on_each_pair's_order": {"agree": 1, "disagree": 0}}, "HSE06 against r²SCAN": {"on_each_member's_sign": {"agree": 2, "disagree": 0}, "on_each_pair's_order": {"agree": 1, "disagree": 0}, "mean_difference": -0.02, "mean_absolute_difference_as_percent_of_the_mean_size": 0.6, "mean_absolute_difference_in_changes_between_members_as_percent_of_their_mean_size": 9.1}, "PBEsol against r²SCAN": {"on_each_member's_sign": {"agree": 2, "disagree": 0}, "on_each_pair's_order": {"agree": 1, "disagree": 0}, "mean_difference": 0.075, "mean_absolute_difference_as_percent_of_the_mean_size": 2.4, "mean_absolute_difference_in_changes_between_members_as_percent_of_their_mean_size": 2.3}}}, {"quantity": "C 1s binding energy from the clean face's vacuum level, in eV", "methods_and_checks": ["Plane-wave PAW DFT in VASP 6.6.1, as the difference of total energies with and without a core hole, corrected on a surface for the hole's periodic images. Each functional takes the same structure, which r²SCAN+rVV10 in our DFT code relaxed, mostly from a learned potential's proposal. Each element's binding energies are tied to one measured line, so the functionals' agreement on their size shows little, and it's their changes between members that test them. The runs have a frozen core, and on our test molecules r²SCAN's 2p shifts of Al, Si, P and S were on average 6 to 7% larger than all-electron PySCF's, by up to 0.6 eV, and some metals' were off by as large a share or more. A small shift whose initial- and final-state parts nearly cancel can be off by a larger one. A member with unlike atoms of an element gives the sort that its note names. Unless the quantity names an element, that atom can be of another element from one member to the next, as the one that binds comes first. Outside metals each face has its own zero, its vacuum level, so a change of binding energy between faces includes that of their potentials, and spectra wouldn't show it as it stands. Members can differ in their site and coverage, and their own records have the known errors."], "members": [{"member": "EtOH", "note": "1s of C in C2H5O, bonded to 2 H, O and C; its sort is unchecked against measurements", "r²SCAN": 291.27, "HSE06": 291.31, "PBEsol": 291.24}, {"member": "EtSH", "note": "1s of C in C2H5S, bonded to 2 H, C and S; its sort is unchecked against measurements", "r²SCAN": 290.18, "HSE06": 290.22, "PBEsol": 290.18}], "agreement": {"margin": 0.1, "all methods": {"on_each_member's_sign": {"agree": 2, "disagree": 0}, "on_each_pair's_order": {"agree": 1, "disagree": 0}}, "HSE06 against r²SCAN": {"on_each_member's_sign": {"agree": 2, "disagree": 0}, "on_each_pair's_order": {"agree": 1, "disagree": 0}, "mean_difference": 0.04, "mean_absolute_difference_as_percent_of_the_mean_size": 0.0, "mean_absolute_difference_in_changes_between_members_as_percent_of_their_mean_size": 0.0}, "PBEsol against r²SCAN": {"on_each_member's_sign": {"agree": 2, "disagree": 0}, "on_each_pair's_order": {"agree": 1, "disagree": 0}, "mean_difference": -0.015, "mean_absolute_difference_as_percent_of_the_mean_size": 0.0, "mean_absolute_difference_in_changes_between_members_as_percent_of_their_mean_size": 2.8}}}, {"quantity": "shift from the substrate's own line, of a surface atom that the species has changed, in eV", "methods_and_checks": ["Plane-wave PAW DFT in VASP 6.6.1, as the difference of total energies with and without a core hole, corrected on a surface for the hole's periodic images. Each functional takes the same structure, which r²SCAN+rVV10 in our DFT code relaxed, mostly from a learned potential's proposal. Each element's binding energies are tied to one measured line, so the functionals' agreement on their size shows little, and it's their changes between members that test them. The runs have a frozen core, and on our test molecules r²SCAN's 2p shifts of Al, Si, P and S were on average 6 to 7% larger than all-electron PySCF's, by up to 0.6 eV, and some metals' were off by as large a share or more. A small shift whose initial- and final-state parts nearly cancel can be off by a larger one. A member with unlike atoms of an element gives the sort that its note names. Unless the quantity names an element, that atom can be of another element from one member to the next, as the one that binds comes first. Outside metals each face has its own zero, its vacuum level, so a change of binding energy between faces includes that of their potentials, and spectra wouldn't show it as it stands. Members can differ in their site and coverage, and their own records have the known errors."], "members": [{"member": "EtOH", "note": "3d5/2 of surface Y bonded to 5 O, and to O of the species; its sort is unchecked against measurements", "r²SCAN": 0.3, "HSE06": 0.32, "PBEsol": 0.29}, {"member": "EtSH", "note": "3d5/2 of surface Y bonded to 5 O, and to S of the species; its sort is unchecked against measurements", "r²SCAN": 0.15, "HSE06": 0.15, "PBEsol": 0.13}], "agreement": {"margin": 0.1, "all methods": {"on_each_member's_sign": {"agree": 2, "disagree": 0}, "on_each_pair's_order": {"agree": 1, "disagree": 0}}, "HSE06 against r²SCAN": {"on_each_member's_sign": {"agree": 2, "disagree": 0}, "on_each_pair's_order": {"agree": 1, "disagree": 0}, "mean_difference": 0.01, "mean_absolute_difference_as_percent_of_the_mean_size": 4.4, "mean_absolute_difference_in_changes_between_members_as_percent_of_their_mean_size": 13.3}, "PBEsol against r²SCAN": {"on_each_member's_sign": {"agree": 2, "disagree": 0}, "on_each_pair's_order": {"agree": 1, "disagree": 0}, "mean_difference": -0.015, "mean_absolute_difference_as_percent_of_the_mean_size": 6.7, "mean_absolute_difference_in_changes_between_members_as_percent_of_their_mean_size": 6.7}}}]}